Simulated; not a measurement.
{"formula": "NbV2", "space_group": "P6_3/mmc", "property": "relaxed structure and formation energy", "method": {"name": "r²SCAN", "program": "dft", "known_error": "On alloys and other crystals with few anions or none in our tests, it missed measured formation enthalpies by 0.05 eV per atom and volumes by 1.5% on average. Its competing phases and elements may have used one too. Put on one zero, their energies agreed within 0.13 meV per atom in nine of ten, but about one magnetic run in fifty ended in another state."}, "notes": ["A learned potential took the relaxation's first steps, and DFT finished it. No distortion of lower symmetry was looked for, except any that an order of spins or orbitals brings, so the crystal may be unstable against one.", "The hull is built from a list of measured and predicted phases of these elements, in the same method. Most of those were relaxed by a learned potential and then loosely by DFT, which in a few left the potential's cell as it was.", "In our tests the cohesive energies of 22 transition metals missed by 0.4 eV per atom on average, and a compound carries its elements' errors in proportion.", "The states at the Fermi level are averaged over about 0.1 eV.", "A label such as V1 counts that element's sites, in the structure's order.", "The formation energy is relative to bcc Nb and bcc V."], "structure": {"cell": {"a": 5.092, "c": 8.056}, "sites": [["Nb", "4f", "1/3", "2/3", 0.0615], ["V", "2a", 0, 0, 0], ["V", "6h", 0.8308, 0.6616, 0.25]], "relaxed_in": "r²SCAN", "before_relaxation": {"source": "a calculated one from the Open Quantum Materials Database", "space_group": "P6_3/mmc", "cell": {"a": 5.08, "c": 8.088}, "sites": [["Nb", "4f", "1/3", "2/3", 0.0613], ["V", "2a", 0, 0, 0], ["V", "6h", 0.831, 0.662, 0.25]]}}, "values": {"formation_energy_eV_per_atom": -0.063, "energy_above_hull_meV_per_atom": 0, "cohesive_energy_eV_per_atom": 5.32, "band_gap_eV": 0.0, "states_at_fermi_level_per_eV_per_atom": 0.84, "unenhanced_sommerfeld_coefficient_mJ_per_K2_per_mol_of_atoms": 1.98, "density_g_per_cm3": 7.15, "volume_Å3_per_atom": 15.07, "magnetic_order": "none", "dimensions_of_bonding": 3, "is_polar": false, "nearest_neighbours_Å": {"V–V": 2.51, "Nb–V": 2.9}, "neighbours": {"Nb": "12 V (3 at 2.90, 6 at 2.96 and 3 at 2.98 Å) and 4 Nb (1 at 3.04 and 3 at 3.10 Å)", "V1": "6 V at 2.51 Å and 6 Nb at 2.98 Å [icosahedron]", "V2": "6 V (4 at 2.51 and 2 at 2.59 Å) and 6 Nb (2 at 2.90 and 4 at 2.96 Å) [icosahedron]"}, "lowest_mixture_of_other_formulas": [{"formula": "V", "share_of_atoms": 0.667}, {"formula": "Nb", "share_of_atoms": 0.333}], "energy_above_that_mixture_meV_per_atom": -63}, "notes_on_the_results": {"notes": ["Another structure of this formula, one built by analogy with a form of TaV₂, in space group Fd-3m, lies 14 meV per atom above the crystal.", "The relaxed crystal is itself among the listed phases, one built by analogy.", "No lower state came from starting with parallel or opposed spins."]}, "run_times": {"relaxation_and_ground_state": ["The learned potential PET-OMat, first guess at the structure, which DFT may not use (12 atoms): 13 s on 4 vCPUs (AMD EPYC).", "r²SCAN single point, 9 runs (12 atoms): from 8 s (240 k-points, light settings) to 44 s (245 k-points, spin-polarised, light settings) on 4 vCPUs, summing to 3.3 min.", "r²SCAN single point, 3 runs (spin-polarised, light settings): from 23 s (12 atoms, 245 k-points) to 32 s (24 atoms, 120 k-points) on 16 vCPUs (AMD EPYC), summing to 86 s.", "r²SCAN relaxation (12 atoms, 320 k-points, 6 steps): 9 s on 16 vCPUs (AMD EPYC).", "r²SCAN single point with band energies (12 atoms, 320 k-points, bands at 125 k-points): 17 s on 16 vCPUs (Intel Xeon).", "Together these used 44 vCPU-minutes."]}}